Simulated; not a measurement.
{"formula": "C12H14Cl4N2O2U", "space_group": "P-1", "property": "refractive index and optical absorption", "method": {"name": "r²SCAN+rVV10 by independent particles, moved to HSE06's gap, without excitons, local fields, phonons or spin–orbit coupling", "program": "dft", "known_error": "In our tests on three crystals of molecules or rare-gas atoms the refractive index was 6 to 9% too high, partly because their relaxed cells are denser than the measured ones."}, "notes": ["The onsets rest on HSE06's gap, which is too narrow in such crystals, and leave out excitons, which lower a real edge and so take back much of that error, or reverse it. In our two tests, that gap lay 0.3 and 0.4 eV above the measured edge of absorption.", "Coordinates of k are in the reciprocal axes of the conventional cell.", "The remaining notes are on the crystal's structure and ground state.", "In a crystal of molecules, the gap in r²SCAN+rVV10 was typically 35 to 45% narrower than by G₀W₀ in our tests.", "With spin–orbit coupling a gap in r²SCAN+rVV10 is usually too narrow, so it needn't be nearer the real one than the gap without."], "caution": "Some of these results are doubtful; see the notes after them.", "structure": {"cell": {"a": 6.857, "b": 8.209, "c": 8.556, "alpha": 83.5, "beta": 71.83, "gamma": 65.57}, "sites": [["N", "2i", 0.4743, 0.2853, 0.7783], ["H", "2i", 0.0832, 0.4886, 0.6483], ["H", "2i", 0.0964, 0.7938, 0.5612], ["H", "2i", 0.1953, 0.318, 0.4969], ["H", "2i", 0.2986, 0.5095, 0.9309], ["H", "2i", 0.3453, 0.9355, 0.3766], ["H", "2i", 0.3792, 0.2225, 0.8539], ["H", "2i", 0.4689, 0.3295, 0.2392], ["U", "1a", 0, 0, 0], ["C", "2i", 0.1141, 0.4626, 0.5183], ["C", "2i", 0.2262, 0.723, 0.4524], ["C", "2i", 0.2614, 0.5504, 0.4134], ["C", "2i", 0.3608, 0.8034, 0.3539], ["C", "2i", 0.4343, 0.4638, 0.2737], ["C", "2i", 0.4348, 0.4506, 0.8213], ["O", "2i", 0.2148, 0.7961, 0.0321], ["Cl", "2i", 0.1654, 0.1924, 0.1163], ["Cl", "2i", 0.2614, 0.0176, 0.7015]], "relaxed_in": "r²SCAN+rVV10", "starting_structure": "a measured one from the Crystallography Open Database"}, "values": {"refractive_index_at_long_wavelengths": 1.73, "electronic_permittivity": 3.0, "refractive_index_at_589_nm": 1.76, "refractive_index_at_589_nm_by_polarisation": {"at 41° from c": 1.62, "at 31° from b": 1.81, "at 48° from a": 1.86}, "birefringence_at_long_wavelengths": 0.216, "birefringence_at_589_nm": 0.238, "abbe_number": 32, "onset_of_direct_absorption_at_1_per_μm_eV": 4.66, "onset_above_band_gap_eV": 0.39, "onset_of_direct_absorption_at_10_per_μm_eV": 4.73, "direct_absorption_at_589_nm_per_μm": 0, "efficiency_of_an_ideal_solar_cell_0.5_μm_thick_by_direct_absorption_percent": 0.0}, "ground_state": {"method": "r²SCAN+rVV10", "program": "dft", "energy_above_hull_meV_per_atom": 145, "magnetic_order": "none"}, "notes_on_the_results": {"notes": ["Every transition is moved up by 1.65 eV, which makes the least direct gap 4.28 eV, as in HSE06. That is also its band gap, to within 0.02 eV.", "The transition across r²SCAN+rVV10's least direct gap, at a point near k = (0.05, −0.33, 0.36), is forbidden or nearly so: its Kane energy 2|p|²/m is under 0.01 eV. The first transition at that point whose mean Kane energy is 1 eV or more lies 2.33 eV higher.", "Direct absorption that is under 1 per μm, but can still matter in a thick piece, begins at the least direct gap of 4.28 eV.", "Some polarisation reaches 1 per μm at 4.51 eV, and at 5.17 eV all of them do, a spread of 0.66 eV. The first polarisation lies at 24° from c and the last at 56° from a, 84° apart. In between, the strongest absorption falls back to 0.84 per μm, at 4.64 eV.", "Up to 11 eV, the mean ε₂, smoothed by 0.1 eV, has 5 peaks, of which the lowest in energy and the most prominent are 1.5 at 4.9 eV, 2.9 at 6.4 eV, 2.8 at 7.1 eV and 2.6 at 9.3 eV.", "Local fields, which are strong in a molecule or a molecular ion, would lower the index most along its bonds, and can halve the birefringence, though they hardly changed a carbonate's. With an empty 5f shell, the real absorption can begin far under HSE06's gap. UO₃'s begins about 1 eV under it (Wei et al., Chem. Sci. 16, 6744, 2025), and uranyl salts absorb from 2.5 eV (Skrodzki et al., Sci. Rep. 8, 11629, 2018), though our HSE06 gives UO₂F₂ a gap of 5.0 eV. If p, d or f levels of uranium form a band edge, spin–orbit coupling mixes them, which can brighten a weak or forbidden transition, though not one that parity forbids, and can shrink the spread between polarisations. r²SCAN+rVV10 misplaces the f levels of uranium, so the transitions from or to them are unreliable.", "Spin–orbit coupling, which is left out, narrows the least direct gap by 0.33 eV, and may move the onsets by as much.", "A uranyl group also absorbs light from about 2.5 eV (Skrodzki et al., 2018, Sci. Rep. 8, 11629), by an excitation within the group, which a band gap leaves out."]}, "run_times": {"this_property": ["HSE06 single point with band energies (35 atoms, 36 k-points, bands at 7 k-points): 3.0 min on 32 vCPUs (AMD EPYC).", "r²SCAN+rVV10 single point with independent-particle optics (35 atoms, 48 k-points, 170 bands, k·p interpolation between the k-points): 36 s on 16 vCPUs (AMD EPYC).", "r²SCAN+rVV10 single point with independent-particle optics (35 atoms, 48 k-points, 1 k-point for the optics, 64 empty bands): 28 s on 16 vCPUs (AMD EPYC).", "Together these used 1.9 vCPU-hours."]}}